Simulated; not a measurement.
{"formula": "Ti4GaC2", "space_group": "Cmcm", "property": "surface energy and work function", "of": {"face": "(0 1 0)", "terminations": ["2 Ti, with Ti at 0.88 Å beneath it as cut", "Ti, with Ga at 0.28 Å beneath it as cut"]}, "method": {"name": "r²SCAN on a slab", "program": "dft", "known_error": "In our r²SCAN tests, work functions were 0.2 eV too low on average and up to 0.7 (37 faces of 16 crystals), and five elements' mean surface energies within 21% of measurement; compounds' are untested."}, "notes": ["The surface stress is rough: in our test on one face of a metal, it went from 0.8 to 1.9 N/m with the mesh and the thickness.", "The cut breaks 28.8 Ti–Ti (2.95 to 3.29 Å), 17.3 Ti–Ga (2.58 to 2.99 Å) and 11.5 Ti–C (2.21 Å) bonds per nm², for the two new faces together.", "The slab's two sides differ, so its energy and stress are their means, and any pair of numbers is in the order of the terminations.", "The slab is bare and stoichiometric. A learned potential (PET-OMat) chose its cut and starting positions, from which r²SCAN relaxed it, with its middle held. A reconstruction may have been missed, and no other thickness was tried."], "structure": {"cell": {"a": 3.151, "b": 10.484, "c": 11.01}, "sites": [["Ti", "4a", 0, 0, 0], ["Ti", "4c", 0, 0.4163, 0.25], ["Ti", "8f", 0, 0.259, 0.6043], ["Ga", "4c", 0, 0.1106, 0.25], ["C", "8f", 0, 0.3652, 0.0593]], "relaxed_in": "r²SCAN", "starting_structure": "a calculated one from the Alexandria database", "slab": {"atoms": 28, "thickness_A": 10.5, "surface_cell": {"a": 3.15, "b": 11.01, "gamma": 90.0}}}, "values": {"mean_surface_energy_J_per_m2": 2.98, "work_function_eV": [3.59, 3.69], "mean_tensile_surface_stress_averaged_over_directions_N_per_m": 0.1, "outer_atoms_move_out_from_slab_middle_A": [{"Ti": -0.21}, {"Ti": -0.07}]}, "ground_state": {"method": "r²SCAN", "program": "dft", "energy_above_hull_meV_per_atom": 36, "magnetic_order": "none"}, "notes_on_the_results": {"notes": ["Another cut of this face gives 2.71 J/m²."]}, "run_times": {"this_property": ["The learned potential PET-OMat, first guess at the structure, which DFT may not use (14 atoms): 14 s on 4 vCPUs (AMD EPYC).", "The learned potential PET-OMat, screening and relaxations of candidate slabs, 4 runs (at most 112 atoms): from 52 s (1 face) to 3.0 min (13 faces) on 16 vCPUs, summing to 6.3 min.", "r²SCAN relaxation in a fixed cell (14 atoms, 84 k-points, cell with vacuum, 6 steps): 53 s on 4 vCPUs (AMD EPYC).", "r²SCAN relaxation in a fixed cell, 4 runs (cell with vacuum): from 75 s (28 atoms, 48 k-points, 5 steps) to 2.1 min (42 atoms, 36 k-points, 7 steps) on 16 vCPUs, summing to 6.4 min.", "r²SCAN single point, 3 runs (14 atoms): from 67 s (1,080 k-points) to 1.9 min (1,260 k-points) on 4 vCPUs (AMD EPYC), summing to 4.2 min.", "r²SCAN single point, 6 runs: from 35 s (14 atoms, 1,170 k-points) to 2.8 min (42 atoms, 90 k-points, cell with vacuum) on 16 vCPUs (Intel Xeon), summing to 8.1 min.", "Together these used 5.9 vCPU-hours.", "These runs were for 5 cuts of its faces together."]}}